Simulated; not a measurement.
{"formula": "GaAs", "space_group": "F-43m", "property": "point defect", "of": {"defect": "Mg on Ga's site"}, "method": {"name": "DD-RSH-CAM supercell at one k-point, with the atoms relaxed from where r²SCAN left them after a search in PBEsol, and corrected for its size, with r²SCAN's changes of energy in a larger supercell of 128 atoms", "program": "VASP 6.6.1, with our DFT code for the band gap and the permittivities, and pydefect 0.10.1 for the correction", "known_error": "Four deep acceptors' levels were 0.4 to 1.2 eV deeper than measured; those tests had no larger supercell and no relaxation in the hybrid."}, "notes": ["Charges from +1 to −1 were calculated, in a supercell of 54 atoms whose images lie 12.0 Å apart. There, at one mean-value k-point, away from Γ, VASP relaxed six defect structures with PBEsol, and then, with r²SCAN, the best at each charge that the defect held. A relaxation stops, often at its first step in the second functional, once it is predicted to gain under 4 meV more in the first or 8 meV in the second, and that gain is counted. One that runs out of steps may have up to 50 meV left. The size correction (after Kumagai and Oba) uses a static permittivity of 13.6.", "Only the nearest neighbours are listed, so longer bonds may be left out.", "A shallow level's depth isn't the hybrid's own, since the model takes its mass and permittivity from the study in r²SCAN."], "caution": "Some of these results are doubtful; see the notes after them.", "structure": {"cell": {"a": 5.666}, "sites": [["Ga", "4a", 0, 0, 0], ["As", "4c", 0.25, 0.25, 0.25]], "relaxed_in": "r²SCAN", "starting_structure": "a measured one from the Crystallography Open Database"}, "values": {"host_band_gap_eV": 1.53, "stable_charges": [0, -1], "transition_levels": [{"charges": "0/-1", "above_valence_band_eV": 0.03, "below_conduction_band_eV": 1.5, "kind": "shallow acceptor"}]}, "measured": ["Measured on GaAs (zincblende, F-43m): defect level above the valence band 0.028 eV (for Mg, acceptor).", "Measured on GaAs (F-43m): defect level above the valence band 0.028 eV (for Mg, shallow acceptor).", "Measured on GaAs (F-43m): defect level above the valence band 28.8 meV (for Mg, acceptor).", "Measured on GaAs (zincblende, F-43m): defect level above the valence band 0.028 eV (for Mg, acceptor, Ga site)."], "ground_state": {"method": "r²SCAN", "program": "our DFT code", "energy_above_hull_meV_per_atom": 0, "magnetic_order": "none"}, "notes_on_the_results": {"notes": ["VASP then relaxed the perfect cell and two of the defect's structures in DD-RSH-CAM, on the same lattice. The perfect cell's atoms hardly moved. The valence-band top is the perfect cell's highest level, moved by r²SCAN's step from its k-point to the true top, and the gap of 1.5 eV is DD-RSH-CAM's by our DFT code. DD-RSH-CAM's share of exact exchange falls from 100% at short range to 9% at long range, which is the inverse of the crystal's electronic permittivity, and is half way between at 0.4 Å.", "With r²SCAN, VASP also relaxed the states that are stable or nearly so in a larger supercell, of 128 atoms whose images lie 16.0 Å apart, and corrected them likewise. That changed their energies by −0.05 eV at −1. DD-RSH-CAM wasn't run in that cell, and its energies at those charges are given the same changes.", "As the Fermi level rises through the gap, the defect's charge goes from 0 to −1. (0/−1) is shallow: no deeper state of its hole was found, and a hydrogen-like model with a calculated band mass of 0.41 free-electron masses binds it by roughly 0.031 eV. No positive state was found to be stable in the gap.", "Counting from the valence-band top, the study from r²SCAN's energies, in HSE06's gap of 1.4 eV, has (0/−1) shallow, about 0.031 eV from the valence-band top by a hydrogen-like model.", "At a charge of −1, it has 4 As at 2.51 Å, where Ga had 4 As at 2.45 Å.", "In DD-RSH-CAM some of the charge is in a band at a charge of 0, so that state is left out.", "The defect's own relaxation in DD-RSH-CAM gained 0.00 eV at −1.", "These further numbers aren't settled. A state at a charge of 0 isn't counted, since some of the charge is in a band. If it is counted, then by DD-RSH-CAM's own states, at 0 and −1, (0/−1) lies 0.17 eV above the valence-band top. The energy of so spread a hole depends on the cell. At its one k-point, the perfect crystal's highest filled level lies 0.14 eV below the valence-band top, and the hole gains up to 0.15 eV by exchange with itself.", "The remaining notes are on the crystal's structure and ground state.", "At its size, the gap in r²SCAN is typically 20 to 40% too narrow, by our tests, and can be under half the real one."]}, "run_times": {"this_property": ["Our DFT code, r²SCAN DFPT permittivity and Born charges with their ground state (2 atoms, 8×8×8 k-mesh, 8×8×8 k-mesh for the density and further k-points of its own for the field's response): 8 s on 4 vCPUs (Intel Xeon).", "Our DFT code, RPA@r²SCAN dielectric matrix at one q-point with its ground state (2 atoms, 2×2×2 k-mesh, 408 empty bands, 150 eV screening cutoff): 3 s on 4 vCPUs (Intel Xeon).", "Our DFT code, DD-RSH-CAM single point (2 atoms, 7×7×7 k-mesh): 7 s on 16 vCPUs (Intel Xeon).", "Our DFT code, DD-RSH-CAM's screened stand-in single point with band energies (2 atoms, 7×7×7 k-mesh, bands at 1 k-point): 9 s on 16 vCPUs (Intel Xeon).", "Our DFT code, r²SCAN single point (2 atoms, 6×6×6 k-mesh): 3 s on 4 vCPUs (AMD EPYC).", "Our DFT code, HSE06 single point with band energies (2 atoms, 7×7×7 k-mesh, bands at 1 k-point): 8 s on 16 vCPUs (AMD EPYC).", "Our DFT code, r²SCAN single point with band energies (2 atoms, 7×7×7 k-mesh, bands at 4 k-points): 4 s on 4 vCPUs (AMD EPYC).", "Our DFT code, r²SCAN DFPT Γ-point phonons, permittivity and Born charges with their ground state (2 atoms, 8×8×8 k-mesh, 8×8×8 k-mesh for the density and further k-points of its own for the field's response): 16 s on 4 vCPUs (Intel Xeon).", "pydefect, finite-size charge corrections, 7 runs: 2 to 3 s each on 4 vCPUs (AMD EPYC), summing to 16 s.", "Its runs, timed or not, include those on the perfect crystal, and the semilocal search for the defect's structures."]}}